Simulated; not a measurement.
{"formula": "Mg2Pd2Si3", "space_group": "C2/m", "property": "orbital make-up of the electronic states", "method": {"name": "r²SCAN, with Löwdin's projections of the states", "program": "our DFT code", "known_error": "In our tests on 61 crystals, our DFT code and VASP agreed within 0.05 eV on a centre and 1 point on a share nine times in ten, but another choice of orbitals often changes a share by 10 to 60% of itself, and typically moves a centre by 0.1 eV, or by 0.3 for an early metal's d and 0.7 for a metal's p."}, "notes": ["Our DFT code projects the states on free atoms' orbitals, made orthogonal by Löwdin's method, and our own script averages over energy, so counts and shares are approximate.", "A shell's centre is the mean energy of the middle 80% of its filled states, over all its element's atoms, and its marks are the means around their 10% and 90% points. Its count includes its share of the bonds, so a formally empty shell has one too.", "Energies are from the Fermi level, and states are counted down to −12 eV, or −17 for Si 3p. A shell may have gaps between its marks, so its centre is a mean and needn't be a level. Weight in a distant band can pull a mark far out, and the centre too.", "Densities of states are of both spins, and are converged to about 5%, except beside narrow peaks and in dips. Those at the Fermi level are averaged over about 0.1 eV, so beside a steep edge they take in its tail.", "The rest of the states lies in shells that aren't named, such as most elements' outer s, or in no orbital, as between the atoms. Most metals' empty p shells aren't projected on, so their neighbours' counts and shares take in part of that weight."], "structure": {"cell": {"a": 9.49, "b": 4.05, "c": 6.391, "beta": 115.25}, "sites": [["Mg", "4i", 0.3402, 0, 0.2042], ["Pd", "4i", 0.3669, 0, 0.7752], ["Si", "2a", 0, 0, 0], ["Si", "4i", 0.1083, 0, 0.4492]], "relaxed_in": "r²SCAN", "starting_structure": "a calculated one from the Alexandria database"}, "values": {"filled_shells": {"Pd 4d": {"electrons_per_atom": 9.3, "centre_eV": -4.57, "lower_mark_eV": -6.4, "upper_mark_eV": -2.6}, "Si 3p": {"electrons_per_atom": 3.2, "centre_eV": -4.21, "lower_mark_eV": -8.2, "upper_mark_eV": -0.9}}, "states_at_the_fermi_level_per_eV_per_atom": 0.28, "mean_states_per_eV_per_atom_in_ranges_from_the_fermi_level": {"−1.5 to 0 eV": 0.31, "−0.3 to 0 eV": 0.29, "0 to 0.3 eV": 0.26, "0 to 1.5 eV": 0.28}, "shares_at_the_fermi_level_percent": {"Si 3p": 51, "Pd 4d": 17, "the rest": 32}, "states_at_the_fermi_level_per_eV_per_atom_of_its_element": {"Pd 4d": 0.17, "Si 3p": 0.33}}, "ground_state": {"method": "r²SCAN", "program": "our DFT code", "energy_above_hull_meV_per_atom": 108, "magnetic_order": "none"}, "notes_on_the_results": {"notes": ["Within 1.5 eV of the Fermi level the density of states, per eV and atom and averaged over about 0.1 eV, is highest (0.38) at +1.25 eV. Within 1.5 eV of the Fermi level it is lowest (0.21) at +0.70 eV."]}, "run_times": {"this_property": ["Our DFT code, r²SCAN single point with density of states (7 atoms, 600 k-points, 3,888-point k-mesh for the density of states): 24 s on 16 vCPUs (AMD EPYC)."]}}